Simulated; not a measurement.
{"formula": "Rb2AuPuO6", "space_group": "I4/mmm", "property": "altermagnetism and spin splitting", "method": {"name": "r²SCAN+U (U = 1 eV on Pu)", "program": "dft", "known_error": "Its classing of a given order agreed with a second analysis for all 137 antiferromagnets in our tests, so it is as sure as the calculated order and structure."}, "notes": ["In the calculated order, spins are opposed in half of the Pu–Pu pairs at 5.76 Å and in half at 6.39 Å. The real crystal's pattern can be another.", "The values leave out spin–orbit coupling.", "The remaining notes are on the crystal's structure and ground state.", "The moments on plutonium are the spins alone, without the orbital moment, which opposes the spin and is usually as large or larger. The real moments on plutonium, and their order, may be quite different, or they may vanish.", "With spin–orbit coupling a gap in r²SCAN+U is usually too narrow, so it needn't be nearer the real one than the gap without.", "r²SCAN+U can choose the wrong magnetic order, or give one to a crystal that really has none."], "values": {"is_altermagnet": false, "largest_spin_moment_within_a_sphere_μB": 1.03}, "structure": {"cell": {"a": 5.756, "c": 9.857}, "sites": [["Rb", "4d", 0, 0.5, 0.25], ["Au", "2a", 0, 0, 0], ["Pu", "2b", 0, 0, 0.5], ["O", "4e", 0, 0, 0.315], ["O", "8h", 0.2427, 0.2427, 0]], "relaxed_in": "r²SCAN+U (U = 1 eV on Pu)", "starting_structure": "a calculated one from the Alexandria database"}, "ground_state": {"method": "r²SCAN+U", "program": "dft", "energy_above_hull_meV_per_atom": 36, "magnetic_order": "antiferromagnetic"}, "notes_on_the_results": {"notes": ["It isn't an altermagnet, since a translation takes one spin's atoms to the other's, which makes the two spins' bands the same at every k-point. None of the orders that were searched is one."]}}